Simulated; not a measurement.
{"formula": "NaCu4As2", "space_group": "R-3m", "property": "Bader charges", "method": {"name": "r²SCAN, with Bader's analysis of the density", "program": "our DFT code", "known_error": "In our tests on over 100 crystals, our DFT code's and VASP's mean charges of an element differed by 0.01 e in the median, and by about 0.3 e at most, in perchlorates, where our DFT code's match a calculation with all the electrons."}, "notes": ["Sites are numbered by element in the order of the structure's list, and are given only where an element's atoms differ by 0.05 e or more.", "A Bader charge is not an oxidation state: in a salt it's usually smaller, and in an alloy it also counts how the atoms share the space.", "Our own script averages the atoms' charges, and gives any maximum of the density on a bond between two like atoms of a non-metal or metalloid to those atoms.", "Electrons between the atoms, as in an electride, count as an atom's unless the density has a maximum there."], "structure": {"cell": {"a": 4.063, "c": 23.777}, "sites": [["Na", "3a", 0, 0, 0], ["Cu", "6c", 0, 0, 0.1443], ["Cu", "6c", 0, 0, 0.4417], ["As", "6c", 0, 0, 0.2484]], "relaxed_in": "r²SCAN", "starting_structure": "a calculated one from the Open Quantum Materials Database"}, "values": {"mean_charges_e": {"Na": 0.85, "Cu": 0.14, "As": -0.7}, "charges_of_unlike_sites_e": {"Cu1": 0.18, "Cu2": 0.1}, "mean_basin_volumes_Å3": {"Na": 9.7, "Cu": 12.8, "As": 26.3}}, "ground_state": {"method": "r²SCAN", "program": "our DFT code", "energy_above_hull_meV_per_atom": 2, "magnetic_order": "none"}, "run_times": {"this_property": ["Our DFT code, r²SCAN single point with Bader charges (7 atoms, 864 k-points): 21 s on 4 vCPUs (AMD EPYC)."]}}